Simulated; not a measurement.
{"layers_of": "PF3", "formula": "PF3", "series": "Only the coverage changes.", "face": "tetragonal MoSi₂(112)", "about": "Part of a network of reactions for the thermal atomic layer deposition of MoSi2 on itself. The slab was cut from the crystal at rev-vdW-DF2's lattice (a = 3.215, c = 7.867 Å), and is 8.3 Å thick, with its lowest 57% of atoms held and Si outermost. In rev-vdW-DF2 it had the lowest surface energy of 19 endings of 9 low-index faces that aren't polar, each in its smallest cell, at chemical potentials midway between those of the film's equilibria with its two neighbouring solids. In rev-vdW-DF2's tests of this slab with Cl, CO and an adatom, a finer k-mesh than the energies' moved an energy of adsorption by up to 0.02 eV (1.8%), a wider cell (where the site was the same) by 0.03 eV (2.3%), and more held layers by 0.09 eV (7.4%), where the percentages are of those energies' mean size. Its outer atoms shift off their symmetric places, in patterns that lie within 0.02 eV a cell of one another. The film is taken to be this form of the crystal, though it may grow in another, or be amorphous.", "method": "Plane-wave PAW DFT in our DFT code. rev-vdW-DF2 made the structures and vibrations, from starts that learned potentials proposed, and r²SCAN+rVV10, optB88-vdW and RPBE are single points on those structures. optB88-vdW is close kin to rev-vdW-DF2, so their agreement shows little. RPBE has no dispersion, so it binds large fragments too weakly, to the slab and to each other. A star marks what is adsorbed. Energies are electronic, with no zero-point energy unless they say so. PET-MAD ran with D3 dispersion. The slab is Mo24Si60, with its lowest 48 atoms held, in a cell of 1.24 nm² by 25 Å, with a dipole correction. Its k-mesh is 2×2 shifted for structures and 3×3 for energies, which are extrapolated from a Gaussian smearing of 0.2 eV. Each energy had a search for lower electronic states. rev-vdW-DF2's also tested for a magnet, and the other methods have spin only where it found one. Each layer is the lowest that was found with every copy whole and touching the slab, and with no atom of the slab over about 1.8 Å from its site. It has to repeat with the cell, so an order that doesn't fit is missed. Copies may not come within bonding distance, of about 1.25 single bonds, except by metal, Si or B atoms, or as bare P. Nothing here tests a layer against breaking up, or against a compound of the film.", "known_errors": ["Against 9 binding energies of H, O and small molecules on Ru, Rh and Ir, derived from measurements, the mean absolute error was 0.33 eV (29% of the mean size) in rev-vdW-DF2, 0.49 (43%) in r²SCAN+rVV10, 0.33 (29%) in optB88-vdW and 0.29 (25%) in RPBE. In rev-vdW-DF2, all of them were too strong. RPBE's error is mostly that of NH₃ and two alkanes, which it binds too weakly or not at all. In rev-vdW-DF2, 7 differences between them of over 0.2 eV (0.61 on average) were 25% off, and 100% had the right sign. So rev-vdW-DF2 missed our pass mark (0.2 eV and 25%, with differences under 50% off and 85% right in sign). Trends between faces are barely tested. No measured case had a halogen, a precursor or a large ligand, or was on Mo or a compound.", "Against the 7 densest layers seen in vacuum on Ru and Rh, the mean absolute error was 0.10 of a layer (17% of the mean size) in rev-vdW-DF2, 0.14 (23%) in r²SCAN+rVV10, 0.10 (17%) in optB88-vdW and 0.08 (14%) in RPBE. Ours end where one more molecule binds by under 30 kT, partly at assumed temperatures, and Cl's and Br's were 56% and 31% too dense in rev-vdW-DF2, though slow sticking may limit the measured ones. Against 2 measured falls of binding with coverage on Ru, the mean absolute error was 0.18 eV (41% of the mean size) in rev-vdW-DF2, 0.15 (34%) in r²SCAN+rVV10, 0.18 (40%) in optB88-vdW and 0.07 (16%) in RPBE. So rev-vdW-DF2 met our pass mark (20% in the layers, and 0.2 eV and 50% in the falls). No measured case was of a large ligand, or on Mo or a compound.", "For 42 random fragments and faces, a search twice as long from another seed differed by 0.010 eV a copy on average over 216 counts (4% of their mean change with coverage), and 0.24 at worst, where no atom of the slab had moved by over 0.8 Å. Where one had, it was 0.037 eV a copy on average over 69 counts (11% of their mean change with coverage), and 0.23 at worst.", "In 54 random cases with no spin in the narrower cells, VASP's r²SCAN+rVV10 gave the changes in a copy's mean energy with coverage within 0.011 eV of this program's on average (2.4% of their mean size), and 0.05 eV at worst."], "search": "At each count the learned potential PET-MAD began 64 to 96 relaxations, of ordered and random arrangements and of changes to the lowest. Another learned potential also ranked the lowest, with short anneals. DFT relaxed up to 4 of each count, and a lower one may exist.", "reaction": "PF3(g) → PF3*", "how_to_read": "A further copy's energy is the mean for those added since the row before. Structures have z from the clean slab's highest atom. Only the last listed copy vibrates, with everything else still, and it needn't be a typical one.", "clean_face_in_rev-vdW-DF2": {"sides_Å": [[12.86, 0.0], [-3.22, 9.64]], "repeats_of_its_smallest_cell": 6, "work_function_eV": 4.58, "highest_atoms_Å": "Si 4.80 4.79 -1.60; Si 8.02 1.57 -1.60; Si 11.23 4.79 -1.60; Si 1.59 1.57 -1.60; Si 1.59 8.00 -1.60; Si 8.01 8.00 -1.60; Mo 7.24 4.02 -1.16; Mo 10.45 0.81 -1.16; Mo 0.81 4.02 -1.16; Mo 4.02 0.81 -1.16; Mo 4.02 7.24 -1.16; Mo -2.41 7.24 -1.16; Si 6.43 6.37 -0.47; Si 9.65 3.15 -0.47; Si 0.00 6.37 -0.47; Si 3.22 3.15 -0.47; Si 3.21 9.58 -0.47; Si 9.64 9.58 -0.47; Si 5.81 2.31 0.00; Si 5.81 8.74 0.00; Si -0.62 2.31 0.00; Si -0.62 8.74 0.00; Si 2.60 5.52 0.00; Si 9.03 5.52 0.00"}, "layers": [{"copies": 1, "per_nm²": 0.8, "each_further_copy_eV": {"rev-vdW-DF2": -0.4, "r²SCAN+rVV10": -0.6, "optB88-vdW": -0.38, "RPBE": 0.29, "range": "0.89 eV, 213% of their mean size (0.22 eV without RPBE)", "signs": "differ, but only by RPBE's"}, "in_rev-vdW-DF2": {"copies_by_their_bonds": {"P to 1 Mo and 1 Si": 1}, "bonds_to_the_slab_Å": {"P–Mo": "2.38", "P–Si": "2.75"}, "mean_bader_charge_e": -0.28, "work_function_eV": 4.78, "largest_move_of_a_slab_atom_Å": 0.43, "the_last_copy's_wavenumbers_cm-1": "47 72 82 178 195 211 329 364 481 723 783 802", "structure_Å": "F 4.31 6.14 2.32; P 3.83 7.35 1.40; F 2.46 7.66 2.13; F 4.67 8.45 2.22"}}, {"copies": 2, "per_nm²": 1.6, "each_further_copy_eV": {"rev-vdW-DF2": -0.36, "r²SCAN+rVV10": -0.61, "optB88-vdW": -0.38, "RPBE": 0.09, "range": "0.70 eV, 194% of their mean size (0.25 eV without RPBE)", "signs": "differ, but only by RPBE's"}, "mean_of_all_copies_eV": {"rev-vdW-DF2": -0.38, "r²SCAN+rVV10": -0.6, "optB88-vdW": -0.38, "RPBE": 0.19}, "in_rev-vdW-DF2": {"copies_by_their_bonds": {"P to 1 Mo and 1 Si": 1, "P to 1 Si": 1}, "bonds_to_the_slab_Å": {"P–Mo": "2.40", "P–Si": "2.34 to 2.64"}, "to_the_nearest_other_copy_Å": "3.02", "mean_bader_charge_e": -0.22, "work_function_eV": 4.58, "largest_move_of_a_slab_atom_Å": 0.4, "the_last_copy_is_bonded": "P to 1 Si", "the_last_copy's_wavenumbers_cm-1": "18 32 40 97 128 136 316 334 457 817 855 861", "structure_Å": "F 4.71 1.91 2.20; P 3.84 0.79 1.40; F 4.38 -0.39 2.32; F 2.51 1.16 2.20; F 2.00 4.00 3.08; P 2.66 5.20 2.32; F 2.08 6.40 3.16; F 4.11 5.15 2.91"}}, {"copies": 3, "per_nm²": 2.4, "each_further_copy_eV": {"rev-vdW-DF2": -0.3, "r²SCAN+rVV10": -0.51, "optB88-vdW": -0.31, "RPBE": 0.12, "range": "0.63 eV, 203% of their mean size (0.21 eV without RPBE)", "signs": "differ, but only by RPBE's"}, "mean_of_all_copies_eV": {"r²SCAN+rVV10": -0.57, "optB88-vdW": -0.36, "RPBE": 0.17}, "in_rev-vdW-DF2": {"copies_by_their_bonds": {"P to 1 Si": 2, "P to 1 Mo and 1 Si": 1}, "bonds_to_the_slab_Å": {"P–Mo": "2.44", "P–Si": "2.35 to 2.46"}, "to_the_nearest_other_copy_Å": "2.99 to 4.12", "mean_bader_charge_e": -0.24, "work_function_eV": 4.58, "the_last_copy_is_bonded": "P to 1 Mo and 1 Si", "the_last_copy's_wavenumbers_cm-1": "52 89 98 161 175 212 286 378 478 558 760 795", "structure_Å": "F 2.03 3.93 3.06; P 2.68 5.16 2.32; F 4.13 5.10 2.92; F 2.09 6.33 3.18; F 10.93 5.02 2.64; P 9.41 4.96 2.25; F 8.86 6.01 3.30; F 8.99 3.64 3.00; F 4.78 1.75 2.10; P 3.80 0.60 1.37; F 4.44 -0.52 2.31; F 2.56 1.10 2.26"}}, {"copies": 4, "per_nm²": 3.2, "each_further_copy_eV": {"rev-vdW-DF2": -0.4, "r²SCAN+rVV10": -0.62, "optB88-vdW": -0.44, "RPBE": 0.08, "range": "0.70 eV, 182% of their mean size (0.22 eV without RPBE)", "signs": "differ, but only by RPBE's"}, "mean_of_all_copies_eV": {"rev-vdW-DF2": -0.36, "r²SCAN+rVV10": -0.58, "optB88-vdW": -0.38, "RPBE": 0.14}, "in_rev-vdW-DF2": {"copies_by_their_bonds": {"P to 1 Si": 3, "P to 1 Mo and 1 Si": 1}, "bonds_to_the_slab_Å": {"P–Mo": "2.44", "P–Si": "2.35 to 2.43"}, "to_the_nearest_other_copy_Å": "2.98 to 3.33", "mean_bader_charge_e": -0.23, "work_function_eV": 4.5, "the_last_copy_is_bonded": "P to 1 Si", "the_last_copy's_wavenumbers_cm-1": "22 31 38 88 126 131 314 332 453 803 839 851", "structure_Å": "F 4.48 5.85 2.29; P 3.81 6.97 1.36; F 2.62 7.51 2.29; F 4.85 8.12 2.07; F 7.18 1.58 3.00; P 5.78 1.83 2.33; F 4.96 0.65 2.95; F 5.27 3.01 3.22; F -0.79 2.72 3.31; P -0.19 1.71 2.25; F 1.33 1.82 2.65; F -0.57 0.36 2.99; F 8.22 6.79 2.86; P 8.86 5.46 2.32; F 10.23 5.50 3.10; F 8.10 4.41 3.21"}}, {"copies": 5, "per_nm²": 4.0, "each_further_copy_eV": {"rev-vdW-DF2": -0.29, "r²SCAN+rVV10": -0.65, "optB88-vdW": -0.34, "RPBE": 0.72, "range": "1.37 eV, 274% of their mean size (0.36 eV without RPBE)", "signs": "differ, but only by RPBE's"}, "mean_of_all_copies_eV": {"r²SCAN+rVV10": -0.6, "optB88-vdW": -0.37, "RPBE": 0.26}, "in_rev-vdW-DF2": {"copies_by_their_bonds": {"P to 1 Si": 3, "P to 1 Mo and 1 Si": 2}, "bonds_to_the_slab_Å": {"P–Mo": "2.36 to 2.47", "P–Si": "2.34 to 2.87"}, "to_the_nearest_other_copy_Å": "2.78 to 2.86", "mean_bader_charge_e": -0.21, "work_function_eV": 4.44, "largest_move_of_a_slab_atom_Å": 0.56, "the_last_copy_is_bonded": "P to 1 Si", "the_last_copy's_wavenumbers_cm-1": "37 48 70 85 105 138 323 335 455 813 852 863", "structure_Å": "F 1.39 5.18 2.30; P 0.64 4.10 1.39; F 1.12 2.85 2.26; F -0.78 4.28 2.08; F 11.22 1.64 2.09; P 10.22 0.52 1.39; F 10.88 -0.62 2.32; F 9.00 1.04 2.28; F 1.17 8.31 2.78; P -0.33 8.25 2.31; F -0.80 6.97 3.09; F -0.94 9.35 3.26; F 6.75 2.50 3.32; P 5.47 2.34 2.41; F 4.79 3.74 2.69; F 4.59 1.46 3.38; F 9.26 4.17 3.24; P 8.71 5.35 2.37; F 7.23 5.41 2.89; F 9.30 6.57 3.16"}}, {"copies": 6, "per_nm²": 4.8, "mean_of_all_copies_eV": {"rev-vdW-DF2": -0.36, "r²SCAN+rVV10": -0.6, "optB88-vdW": -0.41, "RPBE": 0.29}, "in_rev-vdW-DF2": {"copies_by_their_bonds": {"P to 1 Si": 3, "P to 1 Mo": 2, "P to 2 Si": 1}, "bonds_to_the_slab_Å": {"P–Mo": "2.35 to 2.36", "P–Si": "2.38 to 2.86"}, "to_the_nearest_other_copy_Å": "2.65 to 2.90", "mean_bader_charge_e": -0.19, "work_function_eV": 4.73, "largest_move_of_a_slab_atom_Å": 0.99, "the_last_copy_is_bonded": "P to 2 Si", "the_last_copy's_wavenumbers_cm-1": "52 76 116 141 189 196 308 380 476 642 716 792", "structure_Å": "F 1.21 4.81 2.32; P 0.49 3.79 1.33; F 0.93 2.49 2.14; F -0.95 3.92 2.00; F 3.99 8.69 2.30; P 3.69 7.42 1.39; F 4.35 6.34 2.35; F 2.20 7.26 1.93; F 4.83 3.53 2.86; P 5.33 2.14 2.34; F 4.18 1.23 2.90; F 6.43 1.84 3.42; F 9.60 4.97 4.15; P 8.94 4.64 2.76; F 9.00 3.06 2.85; F 7.42 4.82 3.16; F 0.35 8.29 3.53; P -0.78 8.19 2.45; F -1.40 6.81 2.86; F -1.80 9.18 3.10; F 8.74 7.57 2.80; P 7.62 8.52 2.06; F 7.83 9.92 2.79; F 6.53 7.99 3.14"}}], "denser_layers": "With 7 copies PET-MAD's relaxations left no such layer: a copy rose out of contact with the slab (15 starts); a copy broke up (13 starts); two copies came within bonding distance (4 starts). DFT didn't try that count. So the last row is where the search ended, and a real layer may saturate before or after it.", "whether_the_methods_agree_on_further_copies": {"margin_eV": 0.05, "on_each_member's_sign": {"agree": 0, "disagree": 5}, "on_each_pair's_order": {"agree": 0, "disagree": 3, "too_close_to_tell": 7}}, "doubts": ["Some of these results are doubtful; see the notes after them."], "notes_on_the_results": {"doubts": ["With 6 in the cell, atoms of the slab move by up to 1.0 Å, which the listed structures don't show. So those energies include a lifting of atoms or a rebuilding of the face, which wasn't searched for itself. They can lie several eV a cell above the lowest, so no further copy's energy is listed between such a row and the next."]}, "run_times": ["a search for a fragment's layers with the learned potential PET-MAD (112 atoms): 2,084 s on 16 vCPUs (AMD EPYC).", "anneals by molecular dynamics, and relaxations with a learned potential, and not DFT, 6 runs (88 to 108 atoms): 112 to 131 s each on one shared H100.", "relaxations with a learned potential, and not DFT, 6 runs (88 to 108 atoms): 1 to 2 s each on one shared H100.", "rev-vdW-DF2 relaxation of a slab in our DFT code, 26 runs (84 to 108 atoms): 23 to 426 s each on 16 vCPUs (AMD EPYC).", "rev-vdW-DF2 single point on a slab in our DFT code, with a search for lower electronic states, 8 runs (84 to 108 atoms): 16 to 329 s each on 16 vCPUs (AMD EPYC).", "r²SCAN+rVV10 single point on a slab in our DFT code, with a search for lower electronic states, 7 runs (84 to 108 atoms): 92 to 251 s each on 16 vCPUs (AMD EPYC).", "optB88-vdW single point on a slab in our DFT code, with a search for lower electronic states, 7 runs (84 to 108 atoms): 29 to 69 s each on 16 vCPUs (AMD EPYC).", "RPBE single point on a slab in our DFT code, with a search for lower electronic states, 7 runs (84 to 108 atoms): 41 to 57 s each on 16 vCPUs (AMD EPYC).", "rev-vdW-DF2 force constants of an adsorbate by finite differences in our DFT code, 6 runs (88 to 108 atoms): 348 to 403 s each on 16 vCPUs (AMD EPYC)."]}